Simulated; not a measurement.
{"formula": "ScHfAg4", "space_group": "P4/mmm", "property": "magnetic ground state among collinear orders", "method": {"name": "r²SCAN", "program": "dft", "known_error": "On metals with no moment on V to Ni or in an f shell in our tests, it told rightly whether a magnet has a net moment or is an antiferromagnet in 4 of 7, gave moments to 7 of 18 that have no magnetic order, and made weak magnets' moments several times too large. Its competing phases and elements may have used any of our builds. Put on one zero, their energies agreed within 0.13 meV per atom in nine of ten, but about one magnetic run in fifty ended in another state."}, "notes": ["The moments are spins alone, and a site's is that within a sphere whose radius is about 0.4 of its atom's shortest bond.", "The values with spin–orbit coupling rest on a further run, with no atom moved and the spins started along c. All the others leave it out.", "r²SCAN can give a metal moments that are too large, or that the real one lacks, and can choose the wrong order."], "caution": "Some of these results are doubtful; see the notes after them.", "structure": {"cell": {"a": 3.523, "c": 8.917}, "sites": [["Sc", "1a", 0, 0, 0], ["Hf", "1d", 0.5, 0.5, 0.5], ["Ag", "2g", 0, 0, 0.3303], ["Ag", "2h", 0.5, 0.5, 0.168]], "relaxed_in": "r²SCAN", "starting_structure": "a calculated one from the Open Quantum Materials Database"}, "values": {"magnetic_order": "antiferromagnetic", "kind_of_order_is_decided_in_this_method": false, "net_moment_μB_per_formula_unit": 0.0, "site_moments_μB": {"Hf": [0.2, -0.2]}, "with_spin_orbit": {"sizes_of_spin_moments_μB": {"Hf": 0.18}}, "without_it_on_the_same_k_points": {"sizes_of_spin_moments_μB": {"Hf": 0.18}}, "list_of_orders": [{"order": "the ground state's order (spins opposed in all of the Hf–Hf pairs at 8.94 Å)", "energy_meV_per_magnetic_atom": -1.5}, {"order": "parallel spins", "energy_meV_per_magnetic_atom": 0}, {"order": "no moments", "energy_meV_per_magnetic_atom": 31}]}, "ground_state": {"method": "r²SCAN", "program": "dft", "energy_above_hull_meV_per_atom": 37}, "notes_on_the_results": {"notes": ["By their coarse meshes of k-points, the list's energies can be several meV off.", "The magnetic order is undecided, since the lowest states are too close to rank with confidence. One of them has a net moment of 0.3 μB per formula unit, and the values are for another. Spins are parallel out to 7.88 Å, and opposed in all of the Hf–Hf pairs at 8.92 Å and in all at 9.59 Å. The spins form alternating (001) layers, 8.9 Å apart.", "This is the lowest state found from seven collinear starts. The list's distances and energies, per Hf, are from rougher runs with fewer k-points, on the structure relaxed from parallel spins. With the two compared states relaxed and with the full k-points, this state lies 0.4 meV per Hf below parallel spins."]}}